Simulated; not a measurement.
{"formula": "Ca2PdPt3Sb4", "space_group": "P-4m2", "property": "relaxed structure and formation energy", "method": {"name": "r²SCAN", "program": "our DFT code", "known_error": "On compounds other than oxides and halides in our tests, it missed measured formation enthalpies by 0.06 eV per atom and volumes by 1.6% on average. Its competing phases and elements may have used any of our builds. Put on one zero, their energies agreed within 0.13 meV per atom in nine of ten, but about one magnetic run in fifty ended in another state."}, "notes": ["A learned potential took the relaxation's first steps, and DFT finished it. No distortion of lower symmetry was looked for, except any that an order of spins or orbitals brings, so the crystal may be unstable against one.", "The values with spin–orbit coupling rest on a further run, with no atom moved. All the others leave it out. In our tests on six compounds, our DFT code and VASP differed by 0.01 eV per atom on average in the coupling's effect on the formation energy.", "The hull is built from a list of measured and predicted phases of these elements, in the same method. Most of those were relaxed by a learned potential and then loosely by DFT, which in a few left the potential's cell as it was.", "In our tests the cohesive energies of 22 transition metals missed by 0.4 eV per atom on average, and a compound carries its elements' errors in proportion.", "The states at the Fermi level are averaged over about 0.1 eV.", "A label such as Pt1 counts that element's sites, in the structure's order.", "Our list of phases has no other structure of this formula, so none was compared."], "structure": {"cell": {"a": 4.597, "c": 10.727}, "sites": [["Ca", "2g", 0, 0.5, 0.2317], ["Pd", "1a", 0, 0, 0], ["Pt", "1b", 0.5, 0.5, 0], ["Pt", "2g", 0, 0.5, 0.6291], ["Sb", "1c", 0.5, 0.5, 0.5], ["Sb", "1d", 0, 0, 0.5], ["Sb", "2g", 0, 0.5, 0.8705]], "relaxed_in": "r²SCAN", "before_relaxation": {"source": "a calculated one from the Alexandria database", "space_group": "P-4m2", "cell": {"a": 4.636, "c": 10.796}, "sites": [["Ca", "2g", 0, 0.5, 0.23], ["Pd", "1a", 0, 0, 0], ["Pt", "1b", 0.5, 0.5, 0], ["Pt", "2g", 0, 0.5, 0.6299], ["Sb", "1c", 0.5, 0.5, 0.5], ["Sb", "1d", 0, 0, 0.5], ["Sb", "2g", 0, 0.5, 0.8707]]}}, "values": {"formation_energy_eV_per_atom": -0.778, "energy_above_hull_meV_per_atom": 72, "cohesive_energy_eV_per_atom": 4.33, "band_gap_eV": 0.0, "states_at_fermi_level_per_eV_per_atom": 0.43, "unenhanced_sommerfeld_coefficient_mJ_per_K2_per_mol_of_atoms": 1.01, "density_g_per_cm3": 9.22, "volume_Å3_per_atom": 22.67, "magnetic_order": "none", "formation_energy_with_spin_orbit_eV_per_atom": -0.755, "band_gap_with_spin_orbit_eV": 0.0, "states_at_fermi_level_with_spin_orbit_per_eV_per_atom": 0.44, "dimensions_of_bonding": 3, "is_polar": false, "nearest_neighbours_Å": {"Pt–Sb": 2.59, "Pd–Sb": 2.69, "Ca–Pd": 3.39}, "neighbours": {"Ca": "2 Pd at 3.39 Å, 6 Pt (2 at 3.39 and 4 at 3.58 Å) and 8 Sb (4 at 3.43 and 4 at 3.68 Å) [1 more Sb at 3.88 Å]", "Pd": "4 Sb at 2.69 Å, 4 Pt at 3.25 Å and 4 Ca at 3.39 Å", "Pt1": "4 Sb at 2.69 Å, 4 Pd at 3.25 Å and 4 Ca at 3.39 Å", "Pt2": "5 Sb (1 at 2.59 and 4 at 2.68 Å) and 4 Ca at 3.58 Å", "Sb1 and Sb2": "4 Pt at 2.68 Å, 4 Sb at 3.25 Å and 4 Ca at 3.68 Å [distorted cuboctahedron]", "Sb3": "3 Pt (1 at 2.59 and 2 at 2.69 Å), 2 Pd at 2.69 Å and 4 Ca at 3.43 Å [1 more Ca at 3.88 Å]"}, "lowest_mixture_of_other_formulas": [{"formula": "CaPtSb", "space_group": "Pnma", "share_of_atoms": 0.562, "formation_energy_eV_per_atom": -1.086, "structure_is_from": "the Materials Project"}, {"formula": "PtSb2", "space_group": "Pa-3", "share_of_atoms": 0.263, "formation_energy_eV_per_atom": -0.53, "structure_is_from": "the Materials Project"}, {"formula": "Pd8Sb3", "space_group": "R-3c", "share_of_atoms": 0.138, "formation_energy_eV_per_atom": -0.45, "structure_is_from": "the Materials Project"}, {"formula": "CaPt2", "space_group": "Fd-3m", "share_of_atoms": 0.037, "formation_energy_eV_per_atom": -1.024, "structure_is_from": "the Materials Project"}], "energy_above_that_mixture_meV_per_atom": 72}, "notes_on_the_results": {"notes": ["The formation energy is relative to fcc Ca, fcc Pd (ferromagnetic in r²SCAN, unlike the real metal; the moments lower that metal by about 10 meV per Pd atom), fcc Pt and rhombohedral Sb.", "No lower state came from starting with parallel spins."]}, "run_times": {"relaxation_and_ground_state": ["The learned potential PET-MAD, first guess at the structure, which DFT may not use (10 atoms): 13 s on 4 vCPUs (AMD EPYC).", "Our DFT code, r²SCAN single point, 5 runs (10 atoms): from 8 s (144 k-points, light settings) to 30 s (384 k-points) on 4 vCPUs (AMD EPYC), summing to 94 s.", "Our DFT code, r²SCAN relaxation (10 atoms, 192 k-points, 5 steps): 13 s on 16 vCPUs (AMD EPYC).", "Our DFT code, r²SCAN single point with band energies (10 atoms, 196 k-points, bands at 121 k-points): 19 s on 16 vCPUs (AMD EPYC).", "Our DFT code, r²SCAN single point with density of states (10 atoms, 147 k-points, 1,176-point k-mesh for the density of states): 14 s on 16 vCPUs (AMD EPYC).", "Our DFT code, r²SCAN+SOC single point with density of states (10 atoms, 147 k-points, 1,176-point k-mesh for the density of states): 45 s on 16 vCPUs (AMD EPYC).", "Together these used 31 vCPU-minutes."]}}